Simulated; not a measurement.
{"formula": "Ba2AgCuTe2F2", "space_group": "P-4m2", "property": "band gap under pressure", "method": {"name": "r²SCAN, from cells of slightly less and more volume with the shape and atoms relaxed, at 0 K", "program": "dft", "known_error": "In our tests of r²SCAN on nine mostly stiff crystals without moments, the gap's dE/d ln V was on average 1.0 eV from the measured one and its dE/dP 7 meV per GPa, though a soft crystal's error per GPa can be many times that."}, "notes": ["The slopes leave out spin–orbit coupling, which can change them.", "The remaining notes are on the crystal's structure and ground state.", "r²SCAN puts Cu's and Ag's filled d levels too high, so such a compound's gap is typically 0.6 to 1.1 eV too narrow, and can close.", "With spin–orbit coupling a gap in r²SCAN is usually too narrow, so it needn't be nearer the real one than the gap without."], "caution": "Some of these results are doubtful; see the notes after them.", "values": {"gap_slope_with_pressure_meV_per_GPa": -24.9, "gap_slope_with_log_volume_eV": 1.17, "least_direct_gap_slope_with_log_volume_eV": 1.17, "hydrostatic_bulk_modulus_GPa": 46.8}, "structure": {"cell": {"a": 4.499, "c": 9.533}, "sites": [["Ag", "1a", 0, 0, 0], ["Ba", "2g", 0, 0.5, 0.3493], ["Cu", "1b", 0.5, 0.5, 0], ["Te", "2g", 0, 0.5, 0.826], ["F", "1c", 0.5, 0.5, 0.5], ["F", "1d", 0, 0, 0.5]], "relaxed_in": "r²SCAN", "starting_structure": "a calculated one from the Open Quantum Materials Database"}, "ground_state": {"method": "r²SCAN", "program": "dft", "energy_above_hull_meV_per_atom": 22, "band_gap_eV": 1.77, "band_gap_with_spin_orbit_eV": 1.6, "magnetic_order": "none"}, "notes_on_the_results": {"notes": ["With 2% less and more volume (steps of 0.02 in ln V), and the shape and atoms relaxed, the pressure changes by +0.98 and −0.90 GPa, which is a bulk modulus of 46.8 GPa. Each 1% of volume changes a by 0.20% and c by 0.60%.", "The r²SCAN gap changes by −27 meV when squeezed and by +20 meV when stretched, so dE/d ln V is 1.17 eV and dE/dP is −24.9 meV per GPa.", "The gap stays direct, so the least direct gap has nearly the same slope.", "Its elastic constants didn't settle whether the structure is mechanically stable, and these results are for it with its symmetry kept."]}, "run_times": {"this_property": ["r²SCAN relaxation in a fixed cell, 7 runs (8 atoms, 196 k-points): from 22 s (1 step) to 44 s (3 steps) on 4 vCPUs (AMD EPYC), summing to 3.5 min.", "r²SCAN single point with band energies, 3 runs (8 atoms, 75 k-points, bands at 30 k-points): 16 to 17 s each on 4 vCPUs (AMD EPYC), summing to 49 s.", "Together these used 17 vCPU-minutes."]}}